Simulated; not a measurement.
{"formula": "Ca5Ir3O12", "space_group": "P-62m", "property": "lattice thermal conductivity", "of": {"temperature_K": 300}, "method": {"name": "the phonons' Boltzmann equation with three-phonon, four-phonon and isotope scattering but none by electrons or spins, and wave-like tunnelling between branches, on forces from r²SCAN", "program": "The DFT code, phono3py 4.13 and FourPhonon 1.3, with our own scripts for the force constants", "known_error": "In our test on six metals, against the lattice's part in published calculations that have the electrons' scattering, three came within 15% and three were about 2 to 4 times too high, and four carbides and nitrides that we checked for their high values were 4 to 9 times too high."}, "notes": ["The crystal is taken as perfectly ordered, and any mixing of its elements on one kind of site, as in a solid solution, would usually lower the conductivity, and greatly if their masses differ widely.", "The conductivity is a mean over directions, for the perfect lattice as it is at 0 K, whether or not that survives to this temperature.", "The force constants were fitted to the forces in 68 randomly displaced supercells, without the long-range forces of Born charges, which need a gap.", "In r²SCAN the crystal has no gap, or one of under 0.1 eV. Heat that electrons carry, which is most of a good metal's, is left out, and so is their scattering of phonons. In our test, InAs, InSb and black phosphorus, whose calculated gaps are under 0.1 eV, came within 13% of their measured conductivities. Cu, TiC and θ-TaN came within 15% of the lattice's part in published calculations that have that scattering, but W was 4 times as high. Al was about 2 to 3.5 times as high as published even without it. TiN, HfN, TaC and NbC, which were checked for their high values, were 4 to 9 times as high as published lattice parts.", "The strongest bonds set the cubic forces' share, which says little of a loosely held atom.", "The carriers' medians are weighted by the heat that each mode carries, and that of the free path needn't be the product of the other two. These medians follow whichever modes still carry the heat, so more scattering can raise them.", "The carriers' speed along a direction is only its part that way, and the figures that name no direction are of the mean.", "Branches are counted from the lowest at each wavevector.", "The phonons' mesh has 325 wavevectors, and a listed mode's share of the heat is that of all its equivalent wavevectors together. The modes nearest Γ also stand for the longer waves that the mesh misses, so their shares, and those of the lowest frequencies, depend on the mesh.", "Tunnelling between branches is in the conductivity, and is left out of the shares of the heat and of the medians.", "The grains' walls are taken to scatter every phonon. The values by axis within one grain have the bulk crystal's tunnelling.", "The heat capacity and the diffusivity too are the vibrations' alone.", "The supercells' electrons are smeared by 0.2 eV, which weakens any anomaly that comes from the Fermi surface.", "Wavevectors q are in the reciprocal axes of the conventional cell.", "The values leave out spin–orbit coupling.", "The remaining notes are on the crystal's structure and ground state.", "Without a U, r²SCAN can turn an insulating oxide or halide with moments into a metal.", "The magnetic orders were compared without spin–orbit coupling, which is strong on Ir, and can change which is lowest.", "r²SCAN can give a metal moments that are too large, or that the real one lacks, and can choose the wrong order."], "caution": "Some of these results are doubtful; see the notes after them.", "structure": {"cell": {"a": 9.393, "c": 3.205}, "sites": [["Ca", "2c", "1/3", "2/3", 0], ["Ca", "3f", 0.285, 0, 0], ["Ir", "3g", 0.6683, 0, 0.5], ["O", "3f", 0.5381, 0, 0], ["O", "3f", 0.8018, 0, 0], ["O", "6k", 0.2058, 0.4452, 0.5]], "relaxed_in": "r²SCAN", "starting_structure": "a calculated one from the Open Quantum Materials Database"}, "values": {"conductivity_W_per_m_K": 11, "conductivity_by_axis_W_per_m_K": {"a": 5.2, "b": 5.2, "c": 24}, "isotopically_pure_conductivity_W_per_m_K": 12, "conductivity_in_100_nm_grains_W_per_m_K": 7.8, "conductivity_by_axis_within_one_100_nm_grain_W_per_m_K": {"a": 2.9, "b": 2.9, "c": 18}, "frequency_below_which_heat_is_carried_in_100_nm_grains_cm-1": {"50%": 118, "90%": 233}, "percent_of_heat_by_the_lowest_three_branches_in_100_nm_grains": 39, "lattice_thermal_diffusivity_mm2_per_s": 4.3, "isochoric_heat_capacity_MJ_per_m3_K": 2.64, "heat_carriers": {"median_free_path_nm": 28, "median_speed_km_per_s": 3.1, "median_lifetime_ps": 8.8, "percent_of_heat_capacity_that_carries_half_the_heat": 2.1}, "heat_carriers_along_the_best_direction": {"median_speed_km_per_s": 2.9, "median_lifetime_ps": 6.9, "percent_of_heat_capacity_that_carries_half_the_heat": 2.8}, "heat_carriers_along_the_worst_direction": {"median_speed_km_per_s": 2.4, "median_lifetime_ps": 25, "percent_of_heat_capacity_that_carries_half_the_heat": 0.18}, "frequency_below_which_heat_is_carried_cm-1": {"50%": 88, "90%": 211}, "percent_of_heat_by_frequency_cm-1": {"0 to 50": 22, "50 to 100": 33, "100 to 150": 23, "150 to 200": 11, "200 to 250": 6, "250 to 300": 3, "over 300": 3}, "percent_of_heat_by_branch": {"1": 14, "2": 19, "3": 19, "4": 4, "5": 5, "6": 4, "7 to 60": 35}, "modes_that_carry_the_most_heat": [{"branch": 3, "at": "q = (1/5, 0, 1/13)", "equivalent_wavevectors": 12, "frequency_cm-1": 67, "speed_km_per_s": 5.8, "lifetime_ps": 20, "percent_of_heat": 5.9}, {"branch": 3, "at": "q = (1/5, 0, 0)", "equivalent_wavevectors": 6, "frequency_cm-1": 45, "speed_km_per_s": 5.2, "lifetime_ps": 38, "percent_of_heat": 5.1}, {"branch": 3, "at": "q = (0, 0, 1/13)", "equivalent_wavevectors": 2, "frequency_cm-1": 56, "speed_km_per_s": 6.9, "lifetime_ps": 56, "percent_of_heat": 4.8}, {"branch": 2, "at": "q = (1/5, 0, 1/13)", "equivalent_wavevectors": 12, "frequency_cm-1": 42, "speed_km_per_s": 3.6, "lifetime_ps": 41, "percent_of_heat": 4.7}, {"branch": 1, "at": "q = (1/5, 0, 0)", "equivalent_wavevectors": 6, "frequency_cm-1": 25, "speed_km_per_s": 3.0, "lifetime_ps": 67, "percent_of_heat": 2.9}, {"branch": 2, "at": "q = (1/5, 0, 0)", "equivalent_wavevectors": 6, "frequency_cm-1": 25, "speed_km_per_s": 3.0, "lifetime_ps": 50, "percent_of_heat": 2.2}, {"branch": 1, "at": "q = (1/5, 0, 1/13)", "equivalent_wavevectors": 12, "frequency_cm-1": 35, "speed_km_per_s": 3.0, "lifetime_ps": 26, "percent_of_heat": 2.1}, {"branch": 2, "at": "q = (1/5, 1/5, 1/13)", "equivalent_wavevectors": 12, "frequency_cm-1": 58, "speed_km_per_s": 3.5, "lifetime_ps": 22, "percent_of_heat": 1.9}], "heat_capacity_weighted_anharmonic_linewidth_percent_of_frequency": 1.2, "cubic_forces_at_classical_thermal_displacements_percent_of_harmonic": 16, "four_phonon_percent_of_heat_carrying_phonons_scattering": 8, "tunnelling_percent_of_conductivity": 3}, "ground_state": {"method": "r²SCAN", "program": "dft", "energy_above_hull_meV_per_atom": 0, "magnetic_order": "ferrimagnetic", "kind_of_order_is_decided_in_this_method": false}, "notes_on_the_results": {"notes": ["The forces are those of the ferrimagnetic state that was calculated, at 0 K. Its spins then have less symmetry than the crystal, so the fit averages the force constants over their domains, and misses the harmonic forces by 1.9%. Heat that the spins carry is left out, and so is their scattering of phonons. That scattering would lower the lattice's part, above all where the spins are disordered.", "The conductivity would be 10% higher without four-phonon scattering, and 3% lower in the relaxation-time approximation.", "Our own correction for the longest sound waves, which phono3py's mesh samples poorly, gives 12% of the conductivity.", "Tunnelling isn't calculated again for the mean values without four-phonon scattering, with one isotope of each element and in grains, but is held at 0.36 W/(m K).", "By the fitted force constants, the lowest optical mode at Γ is 79 cm⁻¹, moving the atoms mostly along c, with 86% of its kinetic energy on Ir and 13% on O; and the lowest mode of the waves that double the cell, at M, is 54 cm⁻¹, moving the atoms mostly along c, with 70% of its kinetic energy on Ir, 17% on O and 13% on Ca.", "A separate calculation of its harmonic spectrum, by frozen waves, found no imaginary mode at its own wavevectors.", "The remaining notes are on the crystal's structure and ground state.", "The magnetic order is undecided, since the lowest states are too close to rank with confidence.", "Spin–orbit coupling takes the ground state's density of states at the Fermi level from 0.15 to 0.20 per eV per atom."]}, "run_times": {"this_property": ["Drawing of randomly displaced supercells: 2 s on 4 vCPUs (AMD EPYC).", "r²SCAN single point, 74 runs (spin-polarised): from 50 s (60 atoms, 24 k-points) to 4.8 min (100 atoms, 36 k-points) on 16 vCPUs (AMD EPYC), summing to 2.7 h.", "phono3py and FourPhonon, phonon Boltzmann transport with three-phonon scattering and randomly sampled four-phonon processes, after a fit of force constants to given forces (20 atoms, 325 three-phonon q-points): 2.0 min on 16 vCPUs (AMD EPYC).", "Together these used 44 vCPU-hours."]}}